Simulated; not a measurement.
{"formula": "Mg4Ag3Ga5", "space_group": "P-1", "property": "electric field gradients and quadrupole couplings", "method": {"name": "r²SCAN", "program": "dft", "known_error": "In our tests on 74 crystals, 83 quadrupole couplings of various elements lay typically 10% from the measured ones, and within 25% four times in five, though small ones can be far off."}, "notes": ["The gradients are for atoms at rest. Vzz is the tensor's principal value of largest size. A coupling is the size of eQVzz/h, for the isotope's tabulated quadrupole moment Q (Stone, IAEA, INDC(NDS)-0833, 2021). A site's number counts its element's sites in the structure's order."], "caution": "Some of these results are doubtful; see the notes after them.", "values": {"sites": {"Mg1": {"Vzz_1e21_V_per_m2": 0.55, "asymmetry": 0.86, "isotope": "25Mg", "quadrupole_coupling_size_MHz": 2.63, "highest_NQR_line_MHz": 0.713}, "Mg2": {"Vzz_1e21_V_per_m2": -0.23, "asymmetry": 0.33, "isotope": "25Mg", "quadrupole_coupling_size_MHz": 1.12, "highest_NQR_line_MHz": 0.328}, "Ag1": {"Vzz_1e21_V_per_m2": -3.84, "asymmetry": 0.79}, "Ag2": {"Vzz_1e21_V_per_m2": 5.68, "asymmetry": 0.88}, "Ga1": {"Vzz_1e21_V_per_m2": 5.66, "asymmetry": 0.86, "Vzz_axis": "at 71° to its shortest bond (to Ag)", "isotope": "69Ga", "quadrupole_coupling_size_MHz": 23.4, "highest_NQR_line_MHz": 13.1}, "Ga2": {"Vzz_1e21_V_per_m2": 6.04, "asymmetry": 0.98, "isotope": "69Ga", "quadrupole_coupling_size_MHz": 25.0, "highest_NQR_line_MHz": 14.3}, "Ga3": {"Vzz_1e21_V_per_m2": 6.95, "asymmetry": 0.57, "Vzz_axis": "at 87° to its shortest bond (to Ga)", "isotope": "69Ga", "quadrupole_coupling_size_MHz": 28.7, "highest_NQR_line_MHz": 15.1}}}, "structure": {"cell": {"a": 5.491, "b": 6.351, "c": 6.613, "alpha": 101.57, "beta": 98.3, "gamma": 92.9}, "sites": [["Mg", "2i", 0.2049, 0.2213, 0.7114], ["Mg", "2i", 0.3336, 0.3652, 0.2739], ["Ag", "1a", 0, 0, 0], ["Ag", "2i", 0.3175, 0.889, 0.3499], ["Ga", "1d", 0.5, 0, 0], ["Ga", "2i", 0.1506, 0.6819, 0.6121], ["Ga", "2i", 0.2156, 0.6252, 0.9863]], "relaxed_in": "r²SCAN", "starting_structure": "a calculated one from the Alexandria database"}, "ground_state": {"method": "r²SCAN", "program": "dft", "energy_above_hull_meV_per_atom": 75, "magnetic_order": "none"}, "notes_on_the_results": {"notes": ["At Ga1, a coarser mesh of k-points changes the gradient by 5%.", "By Löwdin's projections, Ga1's p orbital along the axis of Vzz holds 0.78 electrons, and the two across it 0.98 each on average; Ga2's p orbital along the axis of Vzz holds 0.83 electrons, and the two across it 1.01 each on average; Ga3's p orbital along the axis of Vzz holds 0.79 electrons, and the two across it 0.95 each on average. These counts move charge from anions to cations, so they compare only between sites with like neighbours, and to about 0.03 electron. In our tests such counts followed large changes of a gradient, but not always those of about 10%.", "At Mg1, Mg2, Ag1 and Ag2, a coarser mesh of k-points may change the gradient by up to a quarter, or by 0.04 × 10²¹ V/m² where it is small.", "Where the asymmetry is near 1, Vzz's sign and axis say little."]}, "run_times": {"this_property": ["r²SCAN single point with electric field gradients, 2 runs (12 atoms): 25 s (420 k-points) and 35 s (840 k-points) on 16 vCPUs (AMD EPYC).", "r²SCAN single point (12 atoms, 420 k-points): 30 s on 16 vCPUs (AMD EPYC).", "Together these used 24 vCPU-minutes."]}}